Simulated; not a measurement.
{"material": "amorphous SiO₂/largely crystalline HfO₂ with an oxide layer of 50% Na and 50% Tc, at 10.9×10¹⁴ cations/cm²", "family": "thinner and thicker dipole layers between amorphous silica and largely crystalline hafnia", "design": {"dopant": "Na", "codopant": "Tc", "share": 50, "cations": 12}, "added_cations_1e14_per_cm2": {"Na": 5.44, "Tc": 5.44}, "method": "Learned potentials made this structure. NEP89 quenched the two films, and PET-MAD relaxed them, and then, with every mass set to 25 u, melted the middle of the stack at 5000 K, held it at 3200 K for 4.5 ps, cooled it to 1400 K in 9 ps and then to 100 K, and relaxed it. r²SCAN at 500 eV (PAW, Γ point, dipole correction) then relaxed it for up to 12 steps, towards 0.12 eV/Å. Atoms tagged 0 stayed where the potentials put them, and those tagged 2 moved as one body. The undoped stacks' and crystalline oxides' values were calculated beforehand in the DFT code, with the same PAW files. A threshold shift is the vacuum step of a blank, which is the same stack with a layer of HfO₂, less this stack's. In trials with Tc alone, at eight cations a cell, no chain of bonds joined the silica to the hafnia in 8 of 11 cells. The shift of such a cell is that of two separate faces with the oxide between them, and not of a bonded gate stack. The blank's layer has as many cations as this one. What HSE06 adds to the blank is taken from a blank with eight. No cell was tested for whether bonds still join the silica to the hafnia.", "check_against_measurements": "At this dose the method failed its check. With La, Al and Y, mean shifts from the blank were 0.37 V off, where predicting no shift gives 0.29, though the three came out in the measured order. From the stack with no layer, which wasn't the check's zero, they were 0.20 V off. The measured values were interpolated or scaled from other doses, and the other elements and quantities are unchecked at this one. No measured shift was compared for Na. No measured shift was compared for Tc.", "limits": "There is no silicon channel, gate metal or fixed charge, and the layer was put at the interface by hand. The potentials have no explicit long-range electrostatics. PET-MAD's energies favour large dipoles more than r²SCAN's do, so it probably exaggerates differences between layers. The slab's free faces can set its gap. The melt's height is fixed by an assumed volume for each oxide, which the added thickness mostly repeats.", "note": "This is one small glass. Its step scatters from glass to glass by 0.6 to 1.2 V, depending on the layer, so only the mean of many is a prediction. A state's shares are as the DFT code divides it among the atoms, and another division would give other shares.", "zero_of_the_shifts": "The blank only adds HfO₂ to HfO₂, which should shift nothing, yet its vacuum step lies 0.41 ± 0.05 V from that of the stack with no layer, for an unknown cause. So the zero of these shifts is unsure by about that much, and those from the blank were mostly more negative than the measured ones.", "r2SCAN": {"vacuum_step_hafnia_less_silica_eV": 0.274, "slab_gap_eV": 1.483, "highest_filled_state_shares": {"Si": 0.0, "O": 0.94, "Hf": 0.05, "Na": 0.01, "Tc": 0.0}, "lowest_empty_state_shares": {"Si": 0.0, "O": 0.49, "Hf": 0.01, "Na": 0.01, "Tc": 0.49}, "threshold_shift_V": -2.036, "largest_force_left_eV_per_angstrom": 0.154, "dopants": {"Na": {"effective_coordination_number": 4.45, "oxygen_bond_angstrom": 2.384, "share_of_its_oxygens_on_Si": 0.04, "share_of_its_oxygens_on_Hf": 0.58}, "Tc": {"effective_coordination_number": 3.97, "oxygen_bond_angstrom": 1.715, "share_of_its_oxygens_on_Si": 0.0, "share_of_its_oxygens_on_Hf": 0.25}}, "Si_O_Si_bridges": 48, "oxygens_on_one_Si": 0, "O_O_bonds": 0}, "structure_from_the_learned_potentials": {"cell_angstrom": [10.5, 10.5, 32.0], "elements": "Si O O Si O O O O O O O O O O Si O O O O Si O Si O Si O O O Si O O Si O Si Si O O O O O Si O O Si Si Si Si Si O O O O O O Si Si O O O Si Si Si Si O O O O O O Si Si O O O O Hf O O Hf Hf O O Hf O O O O O Hf Hf O O Hf Hf O O Hf O O O O O Hf O O O Hf Hf Hf O O Hf O O O Hf O O O O O O O O Hf O Hf Hf Hf Hf O O O O O O O O Hf Hf Hf Hf O O O O O Na O O Na Tc O O O O O O O Na O Na O Tc O O O Na O O Na Tc O O Tc O O O O Tc Tc", "tags": "100111110011010010000000101011011001100100010100000110010011110011111001221221222221111112221121211121212221121212221122112211212111221212221111111111111111111111111111111111111111", "positions_angstrom": [[5.416, 5.195, 9.87], [6.033, 1.217, 6.276], [3.886, 8.082, 8.592], [3.27, 4.3, 11.774], [1.306, 1.127, 11.958], [0.238, 6.606, 11.795], [10.291, 0.359, 9.805], [6.825, 4.543, 10.405], [4.447, 2.524, 8.002], [1.002, 2.716, 5.239], [3.35, 2.813, 12.425], [7.664, 2.141, 11.176], [8.086, 0.843, 7.961], [1.318, 7.828, 9.62], [3.244, 1.565, 8.532], [6.092, 9.52, 7.808], [1.643, 4.473, 11.597], [9.304, 9.105, 8.01], [6.905, 5.936, 6.004], [1.547, 9.244, 5.843], [5.449, 5.414, 8.255], [9.769, 4.477, 8.471], [0.288, 3.91, 7.371], [2.596, 6.413, 5.966], [6.507, 0.016, 12.364], [10.462, 9.365, 5.563], [7.901, 10.118, 10.208], [6.982, 0.121, 6.978], [3.905, 5.548, 12.656], [4.109, 4.328, 10.364], [2.14, 1.703, 5.854], [9.311, 4.334, 11.617], [4.249, 7.001, 11.933], [4.805, 9.402, 8.779], [7.857, 9.764, 5.91], [8.896, 3.362, 9.247], [2.76, 7.583, 11.67], [8.753, 5.523, 7.781], [1.642, 5.239, 5.368], [2.875, 1.455, 11.67], [5.622, 3.816, 6.103], [9.032, 7.354, 5.947], [8.516, 5.862, 6.217], [7.8, 0.562, 11.543], [4.952, 2.414, 6.452], [0.121, 0.159, 11.419], [9.152, 8.893, 6.375], [4.192, 6.049, 5.946], [2.104, 0.169, 5.302], [2.278, 7.878, 5.261], [9.487, 4.816, 5.356], [2.905, 1.776, 10.08], [0.612, 9.157, 11.758], [5.515, 5.344, 6.619], [2.284, 7.912, 8.343], [5.212, 9.514, 10.323], [2.138, 6.531, 7.521], [2.01, 1.713, 7.49], [8.944, 10.37, 8.98], [1.236, 7.79, 11.223], [0.214, 5.092, 11.159], [8.123, 3.595, 10.659], [3.814, 0.082, 8.37], [1.738, 9.137, 7.446], [0.18, 5.229, 9.567], [9.254, 0.399, 12.262], [5.19, 6.618, 10.655], [3.828, 0.23, 12.16], [5.13, 9.77, 11.91], [0.465, 4.179, 5.781], [3.65, 2.209, 5.504], [4.975, 8.297, 12.641], [7.319, 10.071, 26.695], [2.071, 3.06, 26.712], [7.495, 8.277, 22.63], [2.071, 10.064, 26.7], [4.514, 6.557, 26.761], [4.887, 10.074, 21.433], [5.943, 3.06, 25.221], [9.758, 3.064, 26.758], [7.318, 3.067, 26.688], [0.698, 10.065, 25.228], [9.76, 6.567, 26.752], [6.292, 2.424, 18.63], [8.931, 1.242, 20.827], [8.77, 9.983, 22.662], [1.002, 1.448, 21.227], [7.679, 10.438, 19.675], [2.163, 4.939, 22.623], [2.071, 6.567, 26.711], [4.514, 3.054, 26.756], [0.7, 3.066, 25.237], [2.057, 8.657, 19.24], [6.07, 4.657, 21.142], [10.084, 4.814, 24.943], [5.096, 2.956, 21.389], [2.107, 8.312, 24.748], [0.959, 10.089, 23.045], [6.142, 10.094, 23.122], [2.852, 4.708, 16.27], [7.355, 8.314, 24.743], [7.601, 4.965, 22.434], [10.082, 8.316, 24.937], [0.978, 6.592, 23.182], [2.11, 4.817, 24.755], [8.613, 8.315, 26.325], [3.363, 1.307, 26.334], [7.681, 1.273, 22.676], [1.067, 8.339, 20.987], [7.357, 4.822, 24.739], [2.371, 1.358, 22.659], [4.514, 10.057, 26.759], [8.624, 6.74, 22.274], [9.76, 10.065, 26.751], [8.61, 1.315, 26.322], [7.354, 1.315, 24.737], [1.147, 6.748, 15.556], [3.467, 3.291, 22.509], [10.082, 1.318, 24.938], [4.827, 1.308, 24.937], [3.793, 1.252, 21.071], [6.372, 1.14, 21.007], [4.832, 4.811, 24.946], [3.363, 8.307, 26.334], [6.147, 2.819, 23.078], [10.157, 3.175, 21.39], [8.61, 4.814, 26.326], [2.26, 8.161, 22.65], [5.944, 10.06, 25.226], [0.952, 3.07, 23.147], [6.564, 8.93, 20.834], [8.527, 3.773, 17.256], [2.107, 1.319, 24.749], [4.831, 8.308, 24.943], [0.061, 7.785, 18.206], [7.32, 6.566, 26.705], [8.704, 3.016, 22.855], [0.701, 6.565, 25.234], [5.949, 6.561, 25.231], [3.366, 4.808, 26.339], [10.405, 10.188, 21.238], [6.232, 6.674, 23.092], [3.237, 9.448, 17.447], [8.079, 9.144, 17.713], [6.12, 2.642, 15.902], [1.08, 4.6, 21.044], [5.087, 6.689, 20.835], [8.613, 1.118, 18.076], [3.44, 9.908, 22.814], [6.955, 5.938, 16.561], [9.496, 8.46, 17.006], [5.488, 7.736, 17.306], [3.718, 8.797, 20.31], [6.059, 3.122, 13.166], [7.615, 4.825, 14.709], [0.468, 4.956, 17.542], [5.279, 4.669, 17.319], [3.316, 6.544, 22.164], [2.216, 1.885, 19.365], [9.081, 9.207, 20.088], [9.604, 5.928, 14.177], [1.128, 10.312, 19.19], [1.757, 5.832, 16.877], [8.887, 7.213, 15.987], [8.368, 2.148, 14.332], [5.769, 10.248, 18.555], [1.913, 0.623, 16.371], [10.443, 2.866, 19.169], [5.401, 10.013, 15.775], [10.133, 6.434, 20.68], [9.574, 2.527, 17.717], [8.833, 4.551, 20.884], [2.535, 6.834, 18.12], [4.99, 9.361, 17.264], [10.348, 9.633, 16.128], [0.211, 2.158, 16.494], [4.02, 3.54, 19.473], [3.797, 2.028, 17.238], [7.036, 3.176, 14.543], [4.896, 3.149, 17.996]]}, "structure_after_r2SCAN": {"cell_angstrom": [10.5, 10.5, 32.0], "elements": "Si O O Si O O O O O O O O O O Si O O O O Si O Si O Si O O O Si O O Si O Si Si O O O O O Si O O Si Si Si Si Si O O O O O O Si Si O O O Si Si Si Si O O O O O O Si Si O O O O Hf O O Hf Hf O O Hf O O O O O Hf Hf O O Hf Hf O O Hf O O O O O Hf O O O Hf Hf Hf O O Hf O O O Hf O O O O O O O O Hf O Hf Hf Hf Hf O O O O O O O O Hf Hf Hf Hf O O O O O Na O O Na Tc O O O O O O O Na O Na O Tc O O O Na O O Na Tc O O Tc O O O O Tc Tc", "tags": "100111110011010010000000101011011001100100010100000110010011110011111001221221222221111112221121211121212221121212221122112211212111221212221111111111111111111111111111111111111111", "positions_angstrom": [[5.429, 5.203, 9.868], [6.033, 1.217, 6.276], [3.886, 8.082, 8.592], [3.266, 4.322, 11.761], [1.317, 1.131, 11.954], [0.263, 6.623, 11.788], [10.292, 0.368, 9.812], [6.858, 4.556, 10.289], [4.447, 2.524, 8.002], [1.002, 2.716, 5.239], [3.371, 2.832, 12.418], [7.631, 2.155, 11.162], [8.086, 0.843, 7.961], [1.307, 7.855, 9.61], [3.244, 1.565, 8.532], [6.092, 9.52, 7.808], [1.643, 4.466, 11.554], [9.304, 9.105, 8.01], [6.905, 5.936, 6.004], [1.547, 9.244, 5.843], [5.449, 5.414, 8.255], [9.769, 4.477, 8.471], [0.288, 3.91, 7.371], [2.596, 6.413, 5.966], [6.513, 0.024, 12.352], [10.462, 9.365, 5.563], [7.914, 10.121, 10.209], [6.982, 0.121, 6.978], [3.854, 5.588, 12.634], [4.124, 4.337, 10.363], [2.14, 1.703, 5.854], [9.306, 4.334, 11.582], [4.247, 7.022, 11.92], [4.805, 9.402, 8.779], [7.857, 9.764, 5.91], [8.918, 3.34, 9.238], [2.777, 7.647, 11.631], [8.753, 5.523, 7.781], [1.642, 5.239, 5.368], [2.882, 1.475, 11.663], [5.622, 3.816, 6.103], [9.032, 7.354, 5.947], [8.516, 5.862, 6.217], [7.794, 0.584, 11.53], [4.952, 2.414, 6.452], [0.116, 0.181, 11.43], [9.152, 8.893, 6.375], [4.192, 6.049, 5.946], [2.104, 0.169, 5.302], [2.278, 7.878, 5.261], [9.487, 4.816, 5.356], [2.899, 1.791, 10.072], [0.569, 9.158, 11.763], [5.515, 5.344, 6.619], [2.284, 7.912, 8.343], [5.225, 9.52, 10.316], [2.138, 6.531, 7.521], [2.01, 1.713, 7.49], [8.95, 10.375, 8.98], [1.243, 7.814, 11.209], [0.203, 5.097, 11.163], [8.121, 3.606, 10.644], [3.814, 0.082, 8.37], [1.738, 9.137, 7.446], [0.163, 5.253, 9.566], [9.244, 0.438, 12.267], [5.204, 6.623, 10.658], [3.84, 0.25, 12.133], [5.135, 9.78, 11.902], [0.465, 4.179, 5.781], [3.65, 2.209, 5.504], [4.982, 8.312, 12.631], [7.347, 11.396, 26.438], [2.099, 4.384, 26.455], [7.476, 9.59, 22.393], [2.099, 11.389, 26.443], [4.542, 7.881, 26.504], [4.928, 11.434, 21.117], [5.971, 4.385, 24.964], [9.786, 4.388, 26.501], [7.346, 4.392, 26.431], [0.726, 11.39, 24.971], [9.788, 7.892, 26.495], [6.194, 3.925, 18.495], [8.964, 2.576, 20.637], [8.766, 11.313, 22.472], [1.046, 2.674, 20.936], [7.749, 11.756, 19.436], [2.206, 6.279, 22.355], [2.098, 7.892, 26.454], [4.542, 4.379, 26.499], [0.728, 4.391, 24.98], [2.223, 10.058, 18.854], [6.126, 6.0, 20.867], [10.111, 6.139, 24.686], [5.145, 4.304, 21.1], [2.135, 9.637, 24.492], [0.984, 11.376, 22.86], [6.148, 11.423, 22.847], [2.716, 5.969, 15.999], [7.383, 9.639, 24.486], [7.635, 6.311, 22.18], [10.11, 9.641, 24.68], [0.996, 7.934, 22.89], [2.138, 6.142, 24.498], [8.641, 9.64, 26.068], [3.391, 2.632, 26.077], [7.671, 2.632, 22.436], [1.217, 9.895, 20.637], [7.385, 6.147, 24.482], [2.42, 2.714, 22.385], [4.542, 11.382, 26.502], [8.658, 8.1, 22.025], [9.788, 11.39, 26.494], [8.638, 2.64, 26.066], [7.382, 2.64, 24.48], [1.165, 8.089, 15.221], [3.501, 4.63, 22.233], [10.11, 2.643, 24.682], [4.855, 2.633, 24.68], [3.84, 2.622, 20.782], [6.416, 2.492, 20.729], [4.86, 6.136, 24.689], [3.39, 9.631, 26.077], [6.157, 4.149, 22.801], [10.179, 4.492, 21.151], [8.638, 6.139, 26.069], [2.266, 9.501, 22.395], [5.972, 11.385, 24.969], [0.989, 4.362, 22.867], [6.668, 10.305, 20.555], [8.534, 5.189, 17.085], [2.135, 2.644, 24.492], [4.858, 9.633, 24.686], [0.166, 9.272, 17.809], [7.348, 7.891, 26.448], [8.724, 4.359, 22.617], [0.729, 7.89, 24.977], [5.977, 7.886, 24.974], [3.394, 6.133, 26.082], [10.352, 11.512, 21.168], [6.249, 8.0, 22.809], [3.62, 10.564, 16.937], [8.185, 10.548, 17.436], [6.163, 4.0, 15.644], [1.121, 5.906, 20.789], [5.101, 8.017, 20.491], [8.615, 2.533, 17.85], [3.452, 11.238, 22.46], [7.185, 7.051, 16.418], [9.541, 9.86, 16.634], [5.862, 8.924, 17.289], [3.913, 10.174, 19.875], [6.405, 4.026, 12.881], [7.816, 5.945, 14.384], [0.39, 6.444, 17.315], [5.199, 6.087, 17.008], [3.323, 7.901, 21.853], [2.249, 3.256, 19.107], [9.233, 10.592, 19.792], [9.69, 7.262, 13.963], [1.645, 11.741, 18.335], [1.722, 7.194, 16.582], [8.9, 8.563, 15.698], [8.531, 3.197, 14.445], [5.911, 11.634, 18.224], [1.963, 1.935, 16.235], [10.477, 4.224, 18.942], [5.909, 10.997, 15.471], [10.211, 7.78, 20.462], [9.587, 3.926, 17.497], [8.887, 5.893, 20.647], [2.585, 8.178, 17.772], [5.353, 10.52, 16.982], [10.324, 11.006, 15.669], [0.218, 3.598, 16.273], [3.92, 5.088, 19.286], [3.779, 3.516, 17.045], [7.235, 4.288, 14.347], [4.808, 4.649, 17.834]]}, "run_times": ["melt and quench of 2 cells with the learned potential PET-MAD, 64 runs (180 atoms): 3,535 to 6,091 s each on 4 vCPUs (AMD EPYC).", "r²SCAN relaxation, 128 runs (180 atoms): 208 to 1,401 s each on 16 vCPUs (AMD EPYC, Intel Xeon).", "HSE06 single point (180 atoms): 2,008 s on 16 vCPUs (AMD EPYC)."]}